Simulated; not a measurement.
{"formula": "CaWO4", "space_group": "I4_1/a", "property": "each d shell's own U and V, and the gap and moments with them", "method": {"name": "linear response for U and V in r²SCAN, starting from the crystal as relaxed in r²SCAN", "program": "dft", "settings": {"element": "W"}, "run_in": "r²SCAN+U+V", "as_run": ["The DFT code calculated U and V by linear response in r²SCAN, without spin and with no atom moved, and repeated that until they were self-consistent."], "by_quantity": ["band gap: r²SCAN with its own U and V"], "in_general": "U, the repulsion within a d shell, and V, that with the ligands' p shells, come from their occupations' response to shifted levels, self-consistently in r²SCAN, on the ground state's structure and magnetic order. A U belongs to its functional and orbitals, here the 2+ ions'. Gaps missed measured ones by 0.4 eV on average in chlorides, bromides and chalcogenides, and 1 in oxides. MnF₂'s is over 3 eV too narrow. The DFT code calculates the states, their responses and each U and V. Our own scripts take means, gaps and orbitals' shares from its outputs, and the middle of any V that it gives only as a range.", "caveats": ["U and V are calculated, but the orbitals on which they act were chosen here partly for giving gaps nearer to some measured ones, perhaps including this crystal's."]}, "notes": ["The DFT code calculated U and V by linear response in r²SCAN, without spin and with no atom moved, and repeated that until they were self-consistent."], "structure": {"origin_choice": 2, "cell": {"a": 5.241, "c": 11.345}, "sites": [["Ca", "4a", 0, 0.25, 0.125], ["W", "4b", 0, 0.25, 0.625], ["O", "16f", 0.1539, 0.0086, 0.7109]], "relaxed_in": "r²SCAN", "starting_structure": "a measured one from the Crystallography Open Database"}, "values": {"mean_U_by_linear_response_in_r²SCAN_in_eV": 2.73, "mean_V_to_the_ligands_by_linear_response_in_r²SCAN_in_eV": 1.02, "band_gap_by_r²SCAN+U+V_in_eV": 5.22, "band_gap_by_r²SCAN+U_with_its_own_U_and_no_V_in_eV": 4.74, "largest_moment_of_an_atom_by_r²SCAN+U+V_in_μB": 0}, "notes_on_the_results": {"notes": ["U: W 2.73 eV. V: W–O 1.02 eV at 1.79 Å.", "Raising the d levels of one W atom drives electrons out of its shell at 0.386 per eV with the potential held, and at 0.168 once the other electrons have responded. U is roughly the difference of those two rates' reciprocals.", "Occupations of the natural d orbitals, out of 1: W, 3.60 electrons, 0.37 × 3, 0.34 × 2 of each spin.", "Band gap: U and V give 5.22 eV, the same U alone gives 4.74 eV, and plain r²SCAN gives 4.60 eV.", "Within 0.3 eV of the k-mesh's band edges, the valence band is 97% O p, and the conduction band 62% W d and 26% O p. Here d is counted on the 2+ ions' orbitals."]}, "run_times": {"this_calculation": ["r²SCAN+U+V self-consistent Hubbard parameters by DFPT with ground states and bands (12 atoms, 16 k-points, 16-point q-mesh): 6.3 min on 16 vCPUs (Intel Xeon)."]}}